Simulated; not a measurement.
{"fragment": "CH2OH", "formula": "CH3O", "face": "D0₂₃-ZrAl₃(110)", "about": "Part of a network of reactions for the thermal atomic layer deposition of ZrAl3 on itself. The slab was cut from the crystal at rev-vdW-DF2's lattice (a = 4.007, c = 17.296 Å), and is 8.6 Å thick, with its lowest 57% of atoms held and Al outermost. In rev-vdW-DF2 it had the lowest surface energy of 26 endings of 5 low-index faces that aren't polar, each in its smallest cell, at chemical potentials midway between those of the film's equilibria with its two neighbouring solids. In rev-vdW-DF2's tests of this slab with Cl, CO and an adatom, a finer k-mesh than the energies' moved an energy of adsorption by up to 0.03 eV (1.9%), a wider cell (where the site was the same) by 0.01 eV (0.7%), and more held layers by 0.05 eV (3.6%), where the percentages are of those energies' mean size. The film is taken to be this form of the crystal, though it may grow in another, or be amorphous.", "method": "Plane-wave PAW DFT. rev-vdW-DF2 made the structures and vibrations, from starts that learned potentials proposed, and r²SCAN+rVV10, optB88-vdW and RPBE are single points on those structures. optB88-vdW is close kin to rev-vdW-DF2, so their agreement shows little, and RPBE has no dispersion, so it binds large fragments too weakly. A star marks what is adsorbed. Each fragment is alone in its cell on a clean face, where a film that grows is crowded and rough. Energies are electronic, with no zero-point energy unless they say so. The slab is Al66Zr18, with its lowest 48 atoms held, in a cell of 1.47 nm² by 25 Å, with a dipole correction. Its k-mesh is 2×2 shifted for structures and 3×3 shifted for energies, which are extrapolated from a Gaussian smearing of 0.2 eV. Each energy had a search for lower electronic states. rev-vdW-DF2's also tested for a magnet, and the other methods have spin only where it found one. Free molecules and solids were relaxed in rev-vdW-DF2 too, in cells and meshes of their own, and each method has one cutoff for them and the slab. Atoms count as bonded within 1.22 times the sum of their covalent radii plus 0.1 Å, and hollows of different stacking aren't told apart. Wavenumbers are with the slab held still, so by the reduced mass the stretch of a bond to one of its atoms is too low, by up to about half where that atom is much the lighter.", "search": "The learned potential PET-MAD relaxed 40 starts, which were made by docking it at random sites. It then tried 16 changes to the lowest. Another learned potential relaxed 96 more starts. DFT relaxed 4 of the proposed structures.", "known_errors": ["Against 9 binding energies of H, O and small molecules on Ru, Rh and Ir, derived from measurements, the mean absolute error was 0.33 eV (29% of the mean size) in rev-vdW-DF2, 0.49 (43%) in r²SCAN+rVV10, 0.33 (29%) in optB88-vdW and 0.29 (25%) in RPBE. In rev-vdW-DF2, all of them were too strong. RPBE's error is mostly that of NH₃ and two alkanes, which it binds too weakly or not at all. In rev-vdW-DF2, 7 differences between them of over 0.2 eV (0.61 on average) were 25% off, and 100% had the right sign. So rev-vdW-DF2 missed our pass mark (0.2 eV and 25%, with differences under 50% off and 85% right in sign). Trends between faces are barely tested. No measured case had a halogen, a precursor or a large ligand, or was on Mo or a compound.", "A random 75 early fragments were searched again, about three times as hard and from another seed. In rev-vdW-DF2 that found a state over 0.1 eV lower (3% of a mean formation energy) in 6 of them, by at most 0.8 eV. The larger ones among them had had about 50 to 65 starts on PET-MAD, where later ones have 112."], "formation_energy_eV": {"reaction": "CH4(g) + H2O(g) → CH2OH* + 1.5 H2(g)", "rev-vdW-DF2": 0.57, "r²SCAN+rVV10": 0.6, "optB88-vdW": 0.49, "RPBE": 1.17, "range": "0.68 eV, 96% of their mean size (0.11 eV without RPBE)", "signs": "agree"}, "in_rev-vdW-DF2": {"bonded": "C to 1 Al; O to 1 Al", "bonds_to_the_slab_Å": {"C1–Al(s)": [2.05], "O4–Al(s)": [1.93]}, "own_bonds_Å": {"C1–H2": 1.1, "C1–H3": 1.1, "C1–O4": 1.5, "O4–H5": 0.98}, "bader_charge_e": -0.85, "bader_charges_e": {"C1": -0.23, "H2": 0.02, "H3": 0.01, "O4": -1.23, "H5": 0.57}, "work_function_eV": {"clean": 4.21, "with_it": 3.75}, "largest_move_of_a_slab_atom_Å": 0.18, "poses_and_their_eV_above_it_on_the_structures_mesh": [["C to 1 Al; O to 1 Al", 0.0], ["C to 1 Al; O to 1 Al", 0.28], ["C to 1 Al; O to 1 Al", 0.3]], "structure_Å": "C1 0.00 0.00 1.98; H2 -0.32 0.78 2.69; H3 0.83 -0.57 2.42; O4 -1.16 -0.94 1.83; H5 -1.25 -1.55 2.59; Al(s) 0.52 0.71 0.13; Al(s) -1.62 -1.46 0.03"}, "run_times": ["a search for a fragment's poses with the learned potential PET-MAD (89 atoms): 390 s on 16 vCPUs (Intel Xeon).", "relaxations with a learned potential, and not DFT (89 atoms): 29 s on one shared H100.", "rev-vdW-DF2 relaxation of a slab, 5 runs (84 to 89 atoms): 34 to 199 s each on 16 vCPUs (AMD EPYC, Intel Xeon).", "rev-vdW-DF2 single point on a slab, with a search for lower electronic states, 3 runs (84 to 89 atoms): 63 to 606 s each on 16 vCPUs (AMD EPYC, Intel Xeon).", "r²SCAN+rVV10 single point on a slab, with a search for lower electronic states, 2 runs (84 to 89 atoms): 99 to 231 s each on 16 vCPUs (AMD EPYC, Intel Xeon).", "optB88-vdW single point on a slab, with a search for lower electronic states, 2 runs (84 to 89 atoms): 56 to 97 s each on 16 vCPUs (AMD EPYC, Intel Xeon).", "RPBE single point on a slab, with a search for lower electronic states, 2 runs (84 to 89 atoms): 31 to 99 s each on 16 vCPUs (AMD EPYC, Intel Xeon).", "rev-vdW-DF2 force constants of an adsorbate by finite differences in the DFT code (89 atoms): 458 s on 16 vCPUs (AMD EPYC)."]}